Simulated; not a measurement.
{"formula": "C5H7N3OS2", "space_group": "P-1", "property": "spin–orbit splittings at the band edges", "method": {"name": "r²SCAN with spin–orbit coupling", "program": "dft", "known_error": "In our tests on 11 semiconductors with no atom heavier than tellurium, r²SCAN's split-off energies were typically 5% under the measured ones (in Carrier and Wei, arXiv:cond-mat/0403409), while its gaps are usually too narrow, and its spin splittings have had only one test against measurement (Sakano et al., arXiv:1205.3005)."}, "notes": ["The bands, and so the gap, were made self-consistent with spin–orbit coupling, with no atom moved.", "The crystal has an inversion, which with time reversal keeps every level twofold, so no band's spins are split.", "Coordinates of k are in the reciprocal axes of the conventional cell.", "The remaining notes are on the crystal's structure and ground state.", "In a crystal of molecules, the gap in r²SCAN+rVV10 was typically 35 to 45% narrower than by G₀W₀ in our tests."], "structure": {"cell": {"a": 4.999, "b": 7.795, "c": 9.741, "alpha": 89.07, "beta": 93.09, "gamma": 104.25}, "sites": [["C", "2i", 0.0688, 0.3295, 0.1286], ["C", "2i", 0.1313, 0.8324, 0.1141], ["C", "2i", 0.1553, 0.6681, 0.663], ["C", "2i", 0.2986, 0.2051, 0.5897], ["C", "2i", 0.4357, 0.1987, 0.4577], ["H", "2i", 0.0809, 0.8586, 0.2176], ["H", "2i", 0.0776, 0.1477, 0.574], ["H", "2i", 0.1982, 0.9591, 0.0612], ["H", "2i", 0.2365, 0.5947, 0.4708], ["H", "2i", 0.2924, 0.7599, 0.1193], ["H", "2i", 0.3408, 0.3389, 0.6311], ["H", "2i", 0.3812, 0.1232, 0.6649], ["O", "2i", 0.3402, 0.0923, 0.3655], ["N", "2i", 0.0882, 0.4438, 0.3364], ["N", "2i", 0.2176, 0.4423, 0.217], ["N", "2i", 0.3155, 0.6812, 0.5523], ["S", "2i", 0.1815, 0.3022, 0.9669], ["S", "2i", 0.2494, 0.7885, 0.8127]], "relaxed_in": "r²SCAN+rVV10", "starting_structure": "a measured one from the Crystallography Open Database"}, "values": {"r²SCAN_gap_without_the_coupling_eV": 2.94, "r²SCAN_gap_with_the_coupling_eV": 2.94, "valence_top_at": "zone-boundary point k = (0.5, 0, −0.5)", "conduction_bottom_at": "zone-boundary point k = (0.5, −0.5, 0)", "valence_spin_splitting_meV": 0, "valence_spin_splitting_coefficient_α_eV_Å": 0, "conduction_spin_splitting_meV": 0, "conduction_spin_splitting_coefficient_α_eV_Å": 0}, "ground_state": {"method": "r²SCAN+rVV10", "program": "dft", "energy_above_hull_meV_per_atom": 212, "magnetic_order": "none"}, "notes_on_the_results": {"notes": ["Without the coupling, neither edge is a threefold level that lies clear of the other bands, so no split-off energy is given.", "The remaining notes are on the crystal's structure and ground state.", "Its volume ends 7% smaller than in the measured structure from which it began. The calculation leaves out thermal and zero-point expansion."]}, "run_times": {"this_property": ["r²SCAN single point, 2 runs (36 atoms): 6 s (30 k-points) and 8 s (112 k-points) on 16 vCPUs.", "r²SCAN single point with band energies, 3 runs (36 atoms, 30 k-points): from 5 s (bands at 15 k-points) to 11 s (bands at 132 k-points) on 16 vCPUs, summing to 26 s.", "r²SCAN+SOC single point with band energies (36 atoms, 30 k-points, with a search for the band edges over many further k-points): 14 s on 16 vCPUs (AMD EPYC).", "Together these used 14 vCPU-minutes."]}}